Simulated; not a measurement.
{"formula": "Sr3Rh3Cu8", "space_group": "Immm", "property": "optical response and colour of a metal", "method": {"name": "r²SCAN", "program": "dft", "known_error": "In our tests on 21 metals, its reflectance near 633 nm missed the measured one by 4 percentage points in the median, but by 19 to 28 in copper, TiN and AuAl₂, and in an earlier test by 38 in VN."}, "notes": ["The spectrum is that of independent particles, without local fields or spin–orbit coupling. The free electrons' damping isn't calculated, but taken as 0.1 eV. The transitions between bands are smeared by 0.1 eV, and their lifetimes, which would smooth peaks and dips, are left out.", "A reflectance is a flat surface's at normal incidence, and the colour is that of its mirror reflection in daylight. They and ε are means over polarisations. The film is free-standing and has that mean ε, and the sunlight is AM1.5G. The sphere is far smaller than the wavelength, and a value for a range is a mean over photon energy.", "r²SCAN puts the filled d bands of Cu too high, so any transitions from them begin too low, in a true metal by some tenths of an eV.", "The lowest plasmon is taken as the first energy at which ε₁ rises through zero with an ε₂ under 2, or under 5 if that zero is sharp. The strongest peak of energy loss can lie far higher. Over 8 eV ε₁ often grazes zero, so the plasmon can be many eV wide, and another zero could have counted. Its energy hasn't been tested against measurement."], "values": {"unscreened_plasma_energy_of_free_electrons_eV": 2.47, "least_unscreened_plasma_energy_over_polarisations_eV": 2.01, "polarisation_of_plasmon_and_onset": "along c", "lowest_plasmon_eV": 8.15, "interband_onset_eV": null, "reflectance_percent": {"450 nm": 51, "550 nm": 53, "633 nm": 53, "650 nm": 54}, "permittivity_at_633_nm": {"ε1": -3.4, "ε2": 17}, "interband_ε2": {"0.5 eV": 60, "0.75 eV": 39, "1 eV": 29, "1.25 eV": 26, "1.5 eV": 24, "2 eV": 17, "3 eV": 9.6, "5 eV": 4.1}, "plasmonic_quality_−ε1/ε2_at_633_nm": 0.2, "colour_CIELAB": {"L*": 78, "a*": 0, "b*": 1, "C*": 1}, "sunlight_absorbed_by_an_opaque_piece_percent": 43, "daylight_through_a_10_nm_film_percent": 29, "width_of_hyperbolic_range_eV": 0.0, "absorption_of_a_small_sphere_in_water_um2_per_um3": {"400 to 700 nm": 19, "700 to 1350 nm": 6.2}, "mean_interband_ε2_from_800_to_2500_nm": 33}, "structure": {"cell": {"a": 4.185, "b": 10.084, "c": 12.272}, "sites": [["Sr", "2a", 0, 0, 0], ["Sr", "4i", 0, 0, 0.3212], ["Rh", "2d", 0.5, 0, 0.5], ["Rh", "4h", 0, 0.2226, 0.5], ["Cu", "8l", 0, 0.2754, 0.108], ["Cu", "8l", 0, 0.293, 0.3031]], "relaxed_in": "r²SCAN", "starting_structure": "a calculated one from the Alexandria database"}, "ground_state": {"method": "r²SCAN", "program": "dft", "energy_above_hull_meV_per_atom": 124, "magnetic_order": "none"}, "notes_on_the_results": {"notes": ["The free electrons' plasma energy is 2.47 eV (2.5 along a, 2.0 along b and 2.8 along c). The plasmon is given for light polarised along c, where the crystal conducts best. With the transitions between bands, the lowest plasmon lies at 8.15 eV, where that polarisation's ε₁ rises through zero and ε₂, with the free electrons' part, is 1.4.", "For light polarised along c, the ε₂ of the transitions between bands is already over 1 at 0.3 eV, the lowest energy that is looked at, so no onset is given. A clear window, in which it stays under 1 just above the plasmon, is looked for only where the plasmon lies under 5 eV.", "At 633 nm, by axis, ε is −4.5 + 21i along a, 1.8 + 10i along b and −7.6 + 20i along c. Depending on the polarisation, it reflects 59% along a, 40% along b and 62% along c, a contrast of 23 points by the unrounded values.", "The absorption of a small sphere of it in water has no strong, clear peak between 0.5 and 5 eV, but rises to 118 μm² per μm³ by 5 eV. The sphere's plasmon needs ε₁ near −3.5 and a small ε₂.", "From 0.88 eV to 3.43 eV, ε₁ is negative for one polarisation and positive for another, and that is the widest of several such stretches. But to count as hyperbolic it has to be larger in size than ε₂ in both, and no such range is 0.05 eV wide. Within that stretch it comes nearest at 2.32 eV, where ε is −7.7 + 16i along a, 4.1 + 9.4i along b and −7.7 + 16i along c."]}, "run_times": {"this_property": ["r²SCAN single point with independent-particle optics (14 atoms, 288 k-points, 144-point k-mesh for the optics, 224 bands, k·p interpolation between the k-points): 2.2 min on 16 vCPUs (Intel Xeon)."]}}